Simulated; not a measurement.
{"material": "BaOs4Sb12", "space_group": "Im-3 (204)", "method": "Plane-wave PAW DFT in our DFT code, on a perfect, fully ordered crystal, which may really be disordered, or stable only at another pressure or temperature. The main method, r²SCAN, relaxed it at 0 K within its space group, and searched its primitive cell for a lower electronic or magnetic state. Its Fermi surface is in r²SCAN, PBEsol, LAK (the meta-GGA of Lebeda, Aschebrock and Kümmel), HSE06 and r²SCAN with spin–orbit coupling, all from that structure and any moments, with no further search. Spin–orbit coupling is left out unless it's named. The interpolated bands were cut into sheets at a row of energies, for a thermal mean at 295 K, and Chambers's formula was summed over the electrons' semiclassical orbits on them, without magnetic breakdown. Except in any section on phonons, the scattering isn't calculated. Every state is assumed to have either the same mean free path λ or the same relaxation time, whose size then cancels from the weak-field Hall coefficient. In r²SCAN, PBEsol, LAK, HSE06 and r²SCAN with spin–orbit coupling the sheets are the program's coarser ones, since the run with the usual ones failed. The Hall tensors for assumed scattering in r²SCAN, PBEsol, LAK, HSE06 and r²SCAN with spin–orbit coupling, at 295 K, and any bands' parts of them, come instead from further runs, in which our own code summed the weak-field limit of Chambers's formula over the sheets' triangles, with no orbits. Those sheets were cut at the usual accuracy.", "definitions": "The Hall tensor R is that of E = (R B) × J, and is negative for electrons. Its mean is a third of its trace. The Hall density is 1/|eR|, from that mean, and counts the carriers only for a single round pocket. ρλ is the resistivity times an equal path, and its mean is that of the mean conductivity. The Hall mobility is the size of the mean R over the mean resistivity, so in an anisotropic metal it mixes directions. It's left out where the anisotropy is extreme, or puts it above the mobility for every choice of axes. The ballistic conductance is per area of the named plane. x lies along a, y in the plane of a and b, and z at right angles to both.", "tests": "Our tests, as shares of a Hall tensor's largest component (or of 0.5e-10 m³/C, if that is more), for assumed scattering: in the main method, finer meshes and sheets moved about 4,000 metals' tensors at 0 K by a median 0.3%, about one in 100 by over 10%, and the worst by 56%. Our own sum over the triangles stands in for the orbits where the usual sheets failed, where ρλ differs over tenfold between directions, or where the tensors at 0 and 295 K lie very far apart. In PBEsol, VASP with BoltzTraP2 repeated 131 cells of up to 8 atoms within a median 2.5% for equal paths and 5% for equal times, though a tenth were over about 20% off, and the worst 73%. The finer settings moved the mean transverse magnetoresistance at 100 T nm by a median 0.3% of itself and up to 20%, where it's over 0.001%. HSE06's k-mesh is twice as coarse as the others', and neither it nor the phonons' meshes were tested.", "lab_check": "Our Hall coefficients missed their lab check, which was fixed beforehand for equal paths. In 15 nonmagnetic compounds at room temperature, two of them silicides and none an aluminide, the main method's differed from the measured ones by a median 59%, with one sign wrong, and 5 of 14 elements' signs were wrong too. For equal times the compounds' differed by 57%, with no sign wrong. With the phonons' own scattering they differed by 39%, with no sign wrong, in the 14 that gave a value. Most of the measurements are of films or were read off figures, and three doubtful ones were left out. Other studies of three of our worst misses, which we looked for only afterwards, differ from those used by up to tenfold and lie nearer to ours, so these figures may overstate our errors up to twofold.", "doubts": ["Some of these results are doubtful; see the notes after them."], "with_the_phonons'_scattering": "Its phonons weren't calculated, so its stability is unchecked too.", "Hall_coefficient_at_295_K_for_assumed_scattering_1e-10_m3_C": {"r²SCAN": {"equal_mean_free_paths": 5.64, "equal_relaxation_times": 5.23}, "PBEsol": {"equal_mean_free_paths": 4.44, "equal_relaxation_times": 2.41}, "LAK": {"equal_mean_free_paths": 6.87, "equal_relaxation_times": 8.08}, "HSE06": {"equal_mean_free_paths": 7.5, "equal_relaxation_times": 4.6}, "r²SCAN with spin–orbit coupling": {"equal_mean_free_paths": 6.16, "equal_relaxation_times": 26.4}}, "its_mean_for_equal_paths": {"sign": "All 5 methods with a value have it positive, though they share that assumption.", "range_across_methods_1e-10_m3_C": 3.06, "as_percent_of_their_mean_size": 50.0}, "from_that_mean": {"r²SCAN": {"sign": "as of holes", "Hall_density_1e22_per_cm3": 1.11, "Hall_density_per_atom": 0.271, "Hall_mobility_for_each_nm_of_path_cm2_V_s": 1.67}, "PBEsol": {"sign": "as of holes", "Hall_density_1e22_per_cm3": 1.41, "Hall_density_per_atom": 0.344, "Hall_mobility_for_each_nm_of_path_cm2_V_s": 1.34}, "LAK": {"sign": "as of holes", "Hall_density_1e22_per_cm3": 0.909, "Hall_density_per_atom": 0.222, "Hall_mobility_for_each_nm_of_path_cm2_V_s": 2.07}, "HSE06": {"sign": "as of holes", "Hall_density_1e22_per_cm3": 0.832, "Hall_density_per_atom": 0.203, "Hall_mobility_for_each_nm_of_path_cm2_V_s": 1.95}, "r²SCAN with spin–orbit coupling": {"sign": "as of holes", "Hall_density_1e22_per_cm3": 1.01, "Hall_density_per_atom": 0.248, "Hall_mobility_for_each_nm_of_path_cm2_V_s": 1.58}}, "by_band_in_r²SCAN_for_equal_paths": {"about": "The bands near the Fermi level, upwards in energy, but for those with next to no part. Two that a screw axis sticks together on a face of the zone count as one.", "bands": [{"percent_of_the_conductivity": 0.0, "part_of_the_mean_Hall_coefficient_1e-10_m3_C": 0.019}, {"percent_of_the_conductivity": 1.3, "part_of_the_mean_Hall_coefficient_1e-10_m3_C": 0.751}, {"percent_of_the_conductivity": 5.9, "part_of_the_mean_Hall_coefficient_1e-10_m3_C": 3.01}, {"percent_of_the_conductivity": 45.4, "part_of_the_mean_Hall_coefficient_1e-10_m3_C": 11.1}, {"percent_of_the_conductivity": 47.4, "part_of_the_mean_Hall_coefficient_1e-10_m3_C": -9.26}]}, "magnetoresistance": {"about": "The rise of the resistivity in a field, in % and to no finer than 0.001, for equal paths. It depends only on the field times the path. A mean is over fields and currents along x, y and z. These values have no lab check.", "transverse_mean": {"r²SCAN": {"100 T nm": 6.2, "1000 T nm": 100.0}, "PBEsol": {"100 T nm": 6.1, "1000 T nm": 110.0}, "LAK": {"100 T nm": 5.8, "1000 T nm": 100.0}, "HSE06": {"100 T nm": 5.6, "1000 T nm": 96.0}, "r²SCAN with spin–orbit coupling": {"100 T nm": 3.5, "1000 T nm": 86.0}}, "longitudinal_mean": {"r²SCAN": {"100 T nm": 2.5, "1000 T nm": 31.0}, "PBEsol": {"100 T nm": 2.5, "1000 T nm": 29.0}, "LAK": {"100 T nm": 2.5, "1000 T nm": 33.0}, "HSE06": {"100 T nm": 2.4, "1000 T nm": 31.0}, "r²SCAN with spin–orbit coupling": {"100 T nm": 1.4, "1000 T nm": 24.0}}}, "Fermi_surface": {"r²SCAN": {"rho_lambda_1e-16_ohm_m2": 33.7, "mean_speed_1e5_m_s": 2.63, "ballistic_conductance_1e15_S_m2": {"(001)": 0.214, "(110)": 0.222, "(111)": 0.226}}, "PBEsol": {"rho_lambda_1e-16_ohm_m2": 33.0, "mean_speed_1e5_m_s": 2.67, "ballistic_conductance_1e15_S_m2": {"(001)": 0.22, "(110)": 0.227, "(111)": 0.23}}, "LAK": {"rho_lambda_1e-16_ohm_m2": 33.1, "mean_speed_1e5_m_s": 2.6, "ballistic_conductance_1e15_S_m2": {"(001)": 0.217, "(110)": 0.226, "(111)": 0.23}}, "HSE06": {"rho_lambda_1e-16_ohm_m2": 38.5, "mean_speed_1e5_m_s": 3.2, "ballistic_conductance_1e15_S_m2": {"(001)": 0.186, "(110)": 0.195, "(111)": 0.197}}, "r²SCAN with spin–orbit coupling": {"rho_lambda_1e-16_ohm_m2": 39.0, "mean_speed_1e5_m_s": 1.97, "ballistic_conductance_1e15_S_m2": {"(001)": 0.185, "(110)": 0.193, "(111)": 0.198}}}, "at_0_K": {"Hall_coefficient_1e-10_m3_C": {"r²SCAN": {"equal_mean_free_paths": 11.9, "equal_relaxation_times": 1.07}}, "largest_change_of_a_component_with_finer_meshes_and_sheets_in_r²SCAN": {"equal_mean_free_paths": {"1e-10_m3_C": 0.12, "percent_of_the_largest_component": 1.0}, "equal_relaxation_times": {"1e-10_m3_C": 0.03, "percent_of_the_largest_component": 2.9}}}, "copper_calculated_likewise": {"Hall_coefficient_at_295_K_1e-10_m3_C": {"with_the_phonons'_scattering": {"r²SCAN": -0.399, "PBEsol": -0.389, "RPBE": -0.477}, "equal_mean_free_paths": {"r²SCAN": -0.357, "PBEsol": -0.358, "LAK": -0.35, "HSE06": -0.375}, "equal_relaxation_times": {"r²SCAN": -0.452, "PBEsol": -0.453, "LAK": -0.444, "HSE06": -0.472}}, "transverse_magnetoresistance_at_100_T_nm_percent": {"r²SCAN": 0.027, "PBEsol": 0.027, "LAK": 0.027, "HSE06": 0.028}}, "structure_in_r²SCAN": {"conventional_cell": {"lengths_A": [9.4043, 9.4043, 9.4043], "angles_deg": [90.0, 90.0, 90.0]}, "primitive_vectors_A": [[-4.7021, 4.7021, 4.7021], [4.7021, -4.7021, 4.7021], [4.7021, 4.7021, -4.7021]], "fractional_sites": [["Ba", 0.0, 0.0, 0.0], ["Os", 0.5, 0.5, 0.5], ["Os", 0.0, 0.0, 0.5], ["Os", 0.0, 0.5, 0.0], ["Os", 0.5, 0.0, 0.0], ["Sb", 0.5015, 0.343, 0.1585], ["Sb", 0.1845, 0.343, 0.8415], ["Sb", 0.8155, 0.657, 0.1585], ["Sb", 0.4985, 0.657, 0.8415], ["Sb", 0.1585, 0.5015, 0.343], ["Sb", 0.8415, 0.1845, 0.343], ["Sb", 0.1585, 0.8155, 0.657], ["Sb", 0.8415, 0.4985, 0.657], ["Sb", 0.343, 0.1585, 0.5015], ["Sb", 0.343, 0.8415, 0.1845], ["Sb", 0.657, 0.1585, 0.8155], ["Sb", 0.657, 0.8415, 0.4985]]}, "notes_on_the_results": {"doubts": ["In HSE06 the program warned of a possible lower state, with a gap or unpaired spins, though true metals can get that warning too. None was searched for.", "In r²SCAN its bands' parts of the mean Hall coefficient for equal paths nearly cancel, so unequal scattering could change even its sign.", "In r²SCAN with spin–orbit coupling the Hall tensor's terms change sharply with energy, which our row of energies may not resolve, so at 295 K it may be 10% off or more."]}, "run_times": ["r²SCAN relaxation of the crystal, with a search for lower electronic states, in our DFT code (17 atoms): 133 s on 32 vCPUs (AMD EPYC).", "r²SCAN Fermi sheets at 295 K, with their orbits in a magnetic field, in our DFT code, in which at least one calculation stopped for want of memory: 200 s on 16 vCPUs (AMD EPYC 9755).", "r²SCAN Fermi sheets at 295 K, with their orbits in a magnetic field, in our DFT code (17 atoms): 140 s on 16 vCPUs (AMD EPYC).", "r²SCAN Fermi sheets at 0 K, with their orbits in a magnetic field, in our DFT code, 2 runs (17 atoms): 41 to 53 s each on 16 vCPUs (AMD EPYC).", "PBEsol Fermi sheets at 295 K, with their orbits in a magnetic field, in our DFT code, in which at least one calculation stopped for want of memory: 204 s on 16 vCPUs (Intel Xeon).", "PBEsol Fermi sheets at 295 K, with their orbits in a magnetic field, in our DFT code (17 atoms): 78 s on 16 vCPUs (AMD EPYC).", "LAK Fermi sheets at 295 K, with their orbits in a magnetic field, in our DFT code, in which at least one calculation stopped for want of memory: 191 s on 16 vCPUs (Intel Xeon).", "LAK Fermi sheets at 295 K, with their orbits in a magnetic field, in our DFT code (17 atoms): 85 s on 16 vCPUs (AMD EPYC).", "HSE06 Fermi sheets at 295 K, with their orbits in a magnetic field, in our DFT code, in which at least one calculation stopped for want of memory: 370 s on 16 vCPUs (Intel Xeon).", "HSE06 Fermi sheets at 295 K, with their orbits in a magnetic field, in our DFT code (17 atoms): 86 s on 16 vCPUs (AMD EPYC).", "r²SCAN with spin–orbit coupling Fermi sheets at 295 K, with their orbits in a magnetic field, in our DFT code, in which at least one calculation stopped for want of memory: 862 s on 16 vCPUs (Intel Xeon).", "r²SCAN with spin–orbit coupling Fermi sheets at 295 K, with their orbits in a magnetic field, in our DFT code (17 atoms): 84 s on 16 vCPUs (AMD EPYC).", "r²SCAN Fermi sheets at 295 K, for the sum over their triangles, in our DFT code, in which at least one calculation stopped for want of memory: 207 s on 16 vCPUs (Intel Xeon).", "r²SCAN Fermi sheets at 295 K, for the sum over their triangles, in our DFT code (17 atoms): 212 s on 32 vCPUs (AMD EPYC).", "PBEsol Fermi sheets at 295 K, for the sum over their triangles, in our DFT code, in which at least one calculation stopped for want of memory: 134 s on 16 vCPUs (Intel Xeon).", "PBEsol Fermi sheets at 295 K, for the sum over their triangles, in our DFT code (17 atoms): 261 s on 32 vCPUs (AMD EPYC).", "LAK Fermi sheets at 295 K, for the sum over their triangles, in our DFT code (17 atoms): 306 s on 16 vCPUs (AMD EPYC).", "HSE06 Fermi sheets at 295 K, for the sum over their triangles, in our DFT code (17 atoms): 479 s on 16 vCPUs (AMD EPYC).", "r²SCAN with spin–orbit coupling Fermi sheets at 295 K, for the sum over their triangles, in our DFT code (17 atoms): 1,077 s on 16 vCPUs (Intel Xeon)."]}